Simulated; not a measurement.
{"fragment": "CHCH(C)O", "formula": "C3H2O", "face": "Mo(111)", "about": "Part of a network of reactions for the thermal atomic layer deposition of Mo on itself. The slab was cut from the crystal at rev-vdW-DF2's lattice (a = 3.149 Å), and is 9.7 Å thick, with its lowest 50% of atoms held. In rev-vdW-DF2 its surface energy is 8% above that of the lowest face that was tried, (110). In rev-vdW-DF2's tests of this slab with Cl, CO and an adatom, a finer k-mesh than the energies' moved an energy of adsorption by up to 0.03 eV (1.5%), a wider cell (where the site was the same) by 0.010 eV (0.6%), and more held layers by 0.06 eV (3.7%), where the percentages are of those energies' mean size.", "method": "Plane-wave PAW DFT. rev-vdW-DF2 made the structures and vibrations, from starts that learned potentials proposed, and r²SCAN+rVV10, optB88-vdW and RPBE are single points on those structures. optB88-vdW is close kin to rev-vdW-DF2, so their agreement shows little, and RPBE has no dispersion, so it binds large fragments too weakly. A star marks what is adsorbed. Each fragment is alone in its cell on a clean face, where a film that grows is crowded and rough. Energies are electronic, with no zero-point energy unless they say so. The slab is Mo84, with its lowest 42 atoms held, in a cell of 1.20 nm² by 25 Å, with a dipole correction. Its k-mesh is 2×2 shifted for structures and 3×3 shifted for energies, which are extrapolated from a Gaussian smearing of 0.2 eV. Each energy had a search for lower electronic states. rev-vdW-DF2's also tested for a magnet, and the other methods have spin only where it found one. Free molecules and solids were relaxed in rev-vdW-DF2 too, in cells and meshes of their own, and each method has one cutoff for them and the slab. Atoms count as bonded within 1.22 times the sum of their covalent radii plus 0.1 Å, and hollows of different stacking aren't told apart. Wavenumbers are with the slab held still, so by the reduced mass the stretch of a bond to one of its atoms is too low, by up to about half where that atom is much the lighter.", "search": "The learned potential PET-MAD relaxed 112 starts, which were made by docking it at random sites. It then tried 64 changes to the lowest. Another learned potential relaxed 144 more starts. DFT relaxed 2 of the proposed structures.", "known_errors": ["Against 9 binding energies of H, O and small molecules on Ru, Rh and Ir, derived from measurements, the mean absolute error was 0.33 eV (29% of the mean size) in rev-vdW-DF2, 0.49 (43%) in r²SCAN+rVV10, 0.33 (29%) in optB88-vdW and 0.29 (25%) in RPBE. In rev-vdW-DF2, all of them were too strong. RPBE's error is mostly that of NH₃ and two alkanes, which it binds too weakly or not at all. In rev-vdW-DF2, 7 differences between them of over 0.2 eV (0.61 on average) were 25% off, and 100% had the right sign. So rev-vdW-DF2 missed our pass mark (0.2 eV and 25%, with differences under 50% off and 85% right in sign). Trends between faces are barely tested. No measured case had a halogen, a precursor or a large ligand, or was on Mo or a compound.", "A random 75 early fragments were searched again, about three times as hard and from another seed. In rev-vdW-DF2 that found a state over 0.1 eV lower (3% of a mean formation energy) in 6 of them, by at most 0.8 eV. The larger ones among them had had about 50 to 65 starts on PET-MAD, where later ones have 112."], "first_starts_that_became_something_else_on_PET-MAD": {"cyclo[CCH(O)CH]*": 17, "CHC(C)O* + H*": 5, "CHCCHO*": 4, "CCHCHO*": 3, "others": 12}, "formation_energy_eV": {"reaction": "3 CH4(g) + H2O(g) → CHCH(C)O* + 6 H2(g)", "rev-vdW-DF2": 1.89, "r²SCAN+rVV10": 2.17, "optB88-vdW": 1.95, "RPBE": 3.41, "range": "1.52 eV, 65% of their mean size (0.28 eV without RPBE)", "signs": "agree"}, "in_rev-vdW-DF2": {"bonded": "C to 4 Mo; C to 1 Mo; C to 3 Mo; O to 2 Mo", "bonds_to_the_slab_Å": {"C1–Mo(s)": [2.11, 2.17, 2.19, 2.22], "C2–Mo(s)": [2.65], "C4–Mo(s)": [2.19, 2.35, 2.38], "O6–Mo(s)": [2.09, 2.17]}, "own_bonds_Å": {"C1–C2": 1.5, "C2–H3": 1.11, "C2–C4": 1.52, "C4–H5": 1.1, "C2–O6": 1.54}, "bader_charge_e": -2.29, "bader_charges_e": {"C1": -0.97, "C2": 0.35, "H3": 0.03, "C4": -0.68, "H5": 0.0, "O6": -1.02}, "work_function_eV": {"clean": 4.27, "with_it": 4.19}, "d_band_centre_of_the_bonded_atoms_when_clean_eV": -0.17, "largest_move_of_a_slab_atom_Å": 0.25, "wavenumbers_cm-1": "255 269 309 363 396 446 462 525 545 665 719 924 1010 1072 1183 1216 2902 2939", "poses_and_their_eV_above_it_on_the_structures_mesh": [["C to 4 Mo; C to 1 Mo; C to 3 Mo; O to 2 Mo", 0.0], ["C to 4 Mo; C to 1 Mo; C to 2 Mo; O to 1 Mo", 0.95]], "structure_Å": "C1 0.00 0.00 0.40; C2 -0.62 -0.88 1.45; H3 -0.51 -0.51 2.48; C4 -0.01 -2.26 1.24; H5 0.18 -2.82 2.17; O6 -2.14 -0.92 1.22; Mo(s) -0.53 -0.75 -1.59; Mo(s) 1.27 1.29 -0.68; Mo(s) -1.32 1.69 0.02; Mo(s) 1.81 -1.27 0.12; Mo(s) -2.05 -2.67 0.09; Mo(s) 0.33 -3.26 -0.68; Mo(s) -3.10 -0.29 -0.62"}, "run_times": ["a search for a fragment's poses with the learned potential PET-MAD (90 atoms): 623 s on 16 vCPUs (Intel Xeon).", "relaxations with a learned potential, and not DFT (90 atoms): 21 s on one shared H100.", "rev-vdW-DF2 relaxation of a slab, 3 runs (84 to 90 atoms): 71 to 185 s each on 16 vCPUs (AMD EPYC, Intel Xeon).", "rev-vdW-DF2 single point on a slab, with a search for lower electronic states, 3 runs (84 to 90 atoms): 55 to 929 s each on 16 vCPUs (AMD EPYC, Intel Xeon).", "r²SCAN+rVV10 single point on a slab, with a search for lower electronic states, 2 runs (84 to 90 atoms): 183 to 209 s each on 16 vCPUs (AMD EPYC).", "optB88-vdW single point on a slab, with a search for lower electronic states, 2 runs (84 to 90 atoms): 81 to 329 s each on 16 vCPUs (Intel Xeon).", "RPBE single point on a slab, with a search for lower electronic states, 2 runs (84 to 90 atoms): 167 to 168 s each on 16 vCPUs (Intel Xeon).", "rev-vdW-DF2 force constants of an adsorbate by finite differences in the DFT code (90 atoms): 773 s on 16 vCPUs (AMD EPYC)."]}